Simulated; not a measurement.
{"formula": "RbTiNbO5", "space_group": "Pnma", "property": "relaxed structure and formation energy", "method": {"name": "r²SCAN", "program": "dft", "known_error": "On oxides and halides in our tests, it missed measured formation enthalpies by 0.07 eV per atom and volumes by 1% on average. Its competing phases and elements may have used any of our builds. Put on one zero, their energies agreed within 0.13 meV per atom in nine of ten, but about one magnetic run in fifty ended in another state."}, "notes": ["A learned potential took the relaxation's first steps, and DFT finished it. No distortion of lower symmetry was looked for, except any that an order of spins or orbitals brings, so the crystal may be unstable against one.", "The hull is built from a list of measured and predicted phases of these elements, in the same method. Most of those were relaxed by a learned potential and then loosely by DFT, which in a few left the potential's cell as it was.", "In our tests the cohesive energies of 22 transition metals missed by 0.4 eV per atom on average, and a compound carries its elements' errors in proportion.", "A label such as O1 counts that element's sites, in the structure's order.", "The formation energy is relative to bcc Rb, ω-Ti (lower in r²SCAN than its usual form), bcc Nb and O₂ molecules.", "Our list of phases has no other structure of this formula, so none was compared.", "The relaxed crystal is itself among the listed phases, one from the Materials Project.", "In a wide-gap oxide of Ti, V, Nb, Ta, Mo or W, the gap in r²SCAN is typically 0 to 15% below the measured edge of absorption, by our tests."], "values": {"formation_energy_eV_per_atom": -2.98, "energy_above_hull_meV_per_atom": 0, "cohesive_energy_eV_per_atom": 6.24, "band_gap_eV": 3.29, "gap_is_direct": false, "least_direct_gap_eV": 3.48, "density_g_per_cm3": 4.35, "volume_Å3_per_atom": 14.63, "magnetic_order": "none", "dimensions_of_bonding": 3, "is_polar": false, "nearest_neighbours_Å": {"Nb–O": 1.78, "Ti–O": 1.78, "Rb–O": 2.91}, "neighbours": {"Rb": "8 O at 2.91 to 3.17 Å [distorted RbO₈ cube; 2 more O at 3.62 to 3.67 Å]", "Ti": "6 O at 1.78 to 2.25 Å [TiO₆ octahedron, uneven bonds, angles 79 to 101°]", "Nb": "6 O (5 at 1.78 to 2.02 and 1 at 2.36 Å) [NbO₆ octahedron, uneven bonds, angles 74 to 106°]", "O1 and O5": "1 Ti at 1.78 to 1.86 Å, 1 Nb at 1.98 to 2.02 Å (Ti–O–Nb 115 to 176°) and 2 Rb at 2.91 to 3.17 Å", "O2": "1 Nb at 1.78 Å and 4 Rb (2 at 2.94 and 2 at 3.07 Å)", "O3": "2 Nb at 1.99 Å and 1 Ti at 2.15 Å", "O4": "3 Ti (2 at 1.97 and 1 at 2.25 Å, the nearest two 151° apart) and 1 Nb at 2.36 Å"}, "shortest_distances_of_other_pairs_Å": {"Ti–Nb": 3.24, "Ti–Ti": 3.26, "Rb–Ti": 3.67, "Rb–Rb": 3.81, "Nb–Nb": 3.81, "Rb–Nb": 3.81}, "lowest_mixture_of_other_formulas": [{"formula": "RbTi3NbO9", "space_group": "Pmn2_1", "share_of_atoms": 0.583, "formation_energy_eV_per_atom": -3.128, "structure_is_from": "the Materials Project"}, {"formula": "RbNbO3", "space_group": "P-1", "share_of_atoms": 0.417, "formation_energy_eV_per_atom": -2.728, "structure_is_from": "the Materials Project"}], "energy_above_that_mixture_meV_per_atom": -18}, "structure": {"cell": {"a": 6.454, "b": 3.807, "c": 19.049}, "sites": [["Rb", "4c", 0.2149, 0.25, 0.1938], ["Ti", "4c", 0.1804, 0.25, 0.5328], ["Nb", "4c", 0.2269, 0.25, 0.894], ["O", "4c", 0.0315, 0.25, 0.6163], ["O", "4c", 0.1587, 0.25, 0.8035], ["O", "4c", 0.2641, 0.25, 0.4234], ["O", "4c", 0.3556, 0.25, 0.0099], ["O", "4c", 0.4324, 0.25, 0.5706]], "relaxed_in": "r²SCAN", "before_relaxation": {"source": "a calculated one from the Materials Project", "space_group": "Pnma", "cell": {"a": 6.483, "b": 3.829, "c": 19.048}, "sites": [["Rb", "4c", 0.2152, 0.25, 0.1935], ["Ti", "4c", 0.1782, 0.25, 0.5327], ["Nb", "4c", 0.2254, 0.25, 0.8935], ["O", "4c", 0.0321, 0.25, 0.617], ["O", "4c", 0.1567, 0.25, 0.8018], ["O", "4c", 0.264, 0.25, 0.4239], ["O", "4c", 0.3579, 0.25, 0.0102], ["O", "4c", 0.4309, 0.25, 0.5705]]}}, "notes_on_the_results": {"notes": ["Through its 6 O, Ti shares edges with 2 Ti and 3 Nb, and corners with 2 Ti (Ti–O–Ti 151°) and 1 Nb. Through its 6 O, Nb shares edges with 3 Ti, and corners with 1 Ti and 2 Nb (Nb–O–Nb 147°). That count leaves out Rb.", "No moments survive from a start with parallel spins.", "The band gap is indirect, from the zone-boundary point k = (0.5, 0.5, 0) to Γ. The least direct gap lies at Γ. Here k is in the reciprocal axes of the conventional cell."]}, "run_times": {"relaxation_and_ground_state": ["The learned potential PET-MAD, first guess at the structure, which DFT may not use (32 atoms): 15 s on 4 vCPUs (Intel Xeon).", "r²SCAN single point, 2 runs (32 atoms): 23 s (18 k-points, spin-polarised) and 63 s (100 k-points) on 4 vCPUs (Intel Xeon).", "r²SCAN relaxation (32 atoms, 18 k-points, 8 steps): 44 s on 4 vCPUs (Intel Xeon 6975P-C).", "r²SCAN single point with band energies, 2 runs (32 atoms, 18 k-points): 10 s (bands at 16 k-points) and 25 s (bands at 57 k-points) on 16 vCPUs (Intel Xeon).", "Together these used 19 vCPU-minutes."]}}